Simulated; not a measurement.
{"formula": "CsBiO3", "space_group": "R-3", "property": "orbital make-up of the electronic states", "method": {"name": "r²SCAN, with Löwdin's projections of the states", "program": "our DFT code", "known_error": "In our tests on 61 crystals, our DFT code and VASP agreed within 0.05 eV on a centre and 1 point on a share nine times in ten, but another choice of orbitals often changes a share by 10 to 60% of itself, and typically moves a centre by 0.1 eV, or by 0.3 for an early metal's d and 0.7 for a metal's p."}, "notes": ["Our DFT code projects the states on free atoms' orbitals, made orthogonal by Löwdin's method, and our own script averages over energy, so counts and shares are approximate.", "A shell's centre is the mean energy of the middle 80% of its filled states, over all its element's atoms, and its marks are the means around their 10% and 90% points. Its count includes its share of the bonds, so a formally empty shell has one too.", "What a shell has below the lowest energy that is counted, as in the 2s bands of N, O and F, is left out, so its count can be short.", "Energies are from the valence-band top, and states are counted down to −12 eV, or −17 for Cs 5p and Bi 6s. A shell may have gaps between its marks, so its centre is a mean and needn't be a level. Weight in a distant band can pull a mark far out, and the centre too.", "The shares of the highest filled and the lowest empty state are means over any states that are degenerate with them. Those within 0.3 eV can differ, since a flatter band nearby can outweigh that state.", "The rest of the states lies in shells that aren't named, such as most elements' outer s, or in no orbital, as between the atoms. Most metals' empty p shells aren't projected on, so their neighbours' counts and shares take in part of that weight.", "The empty d shell of Cs isn't projected on, so the other atoms' shares take in part of that weight.", "These states are calculated without spin–orbit coupling, which would split Bi 6p and Cs 5p.", "The remaining notes are on the crystal's structure and ground state.", "The gap in r²SCAN is typically 20 to 30% too narrow, by our tests."], "structure": {"cell": {"a": 5.794, "c": 20.893}, "sites": [["Cs", "6c", 0, 0, 0.1332], ["Bi", "6c", 0, 0, 0.335], ["O", "18f", 0.0036, 0.419, 0.9408]], "relaxed_in": "r²SCAN", "starting_structure": "a calculated one from the Open Quantum Materials Database"}, "values": {"filled_shells": {"Cs 5p": {"electrons_per_atom": 5.9, "centre_eV": -6.09, "lower_mark_eV": -6.8, "upper_mark_eV": -5.1}, "Bi 6s": {"electrons_per_atom": 1.0, "centre_eV": -8.18, "lower_mark_eV": -9.4, "upper_mark_eV": -6.7}, "Bi 6p": {"electrons_per_atom": 1.1, "centre_eV": -3.09, "lower_mark_eV": -4.1, "upper_mark_eV": -2.0}, "O 2p": {"electrons_per_atom": 5.0, "centre_eV": -1.25, "lower_mark_eV": -4.3, "upper_mark_eV": -0.1}}, "shares_within_0.3_eV_of_the_valence_band_top_percent": {"O 2p": 96, "the rest": 4}, "shares_within_0.3_eV_of_the_conduction_band_bottom_percent": {"O 2p": 55, "Bi 6s": 22, "the rest": 23}, "shares_of_the_highest_filled_state_percent": {"O 2p": 96, "the rest": 4}, "shares_of_the_lowest_empty_state_percent": {"O 2p": 51, "Bi 6s": 21, "the rest": 28}}, "ground_state": {"method": "r²SCAN", "program": "our DFT code", "energy_above_hull_meV_per_atom": 0, "magnetic_order": "none"}, "notes_on_the_results": {"notes": ["The highest energy at which Cs 5p holds most of the states is −5.38 eV, and the next band begins 1.05 eV above that."]}, "run_times": {"this_property": ["Our DFT code, r²SCAN single point with density of states (10 atoms, 5×5×5 k-mesh, 12×12×12 k-mesh for the density of states): 25 s on 16 vCPUs (Intel Xeon)."]}}